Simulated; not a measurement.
{"material": "amorphous Si₅₇B₄₃ oxide", "family": "silicate glasses and oxynitrides", "design": {"base": "B", "second": "Si", "second_percent": 57, "third": null, "third_percent": 0, "fourth": null, "fourth_percent": 0, "nitrogen": 0}, "nominal_atomic_percent": {"B": 15.44, "O": 64.09, "Si": 20.47}, "method": "One cell of this glass, which learned potentials quenched from the melt and DFT then relaxed. One cell's values scatter about the glass's. Springs kept the hot anions from pairing. So fast a quench leaves more disorder than a real glass has, and the composition may really crystallise or unmix. VASP then calculated the cells in r²SCAN+rVV10 at one k-point, without spin. A cell counts as relaxed if no force is over 0.15 eV/Å. A learned potential proposes how the ions follow a strain or a field, and directions in which it slides are pinned. That can leave one cell's modulus a fifth too high. The moduli are Voigt's averages, an upper bound. Neighbours are counted within 1.32 times the cation's usual distance to its three nearest anions, and their means are over the cations. The mean bond length averages each kind of bond's median. The formation energy is from the elements' crystals and molecules, whose runs had their own cutoff and k-meshes, with no correction. The electrons' responses are plain r²SCAN's. The spectrum is of independent electrons on a finer mesh, with the empty bands raised by HSE06's shift. Tauc's line is fitted where α is 30,000 to 200,000 per cm, and no gap is given where it ends well below the cells' lowest transitions. The index is at 633 nm, from ε∞ in a finite field, with that spectrum's dispersion.", "check_against_measurements": {"summary": "Against measurements on dense films and bulk glasses of oxides and oxynitrides, this method's mean error, and its root-mean-square error in a change, were: density 1% low and 5% (45 cases); Young's modulus 18% low and 21% (29 cases); index 1% high and 3% (34 cases); dielectric constant κ 3% low and 37% (76 cases); Tauc gap 13% low and 23% (31 cases, and 1 with no value). Over amorphous materials of all sorts, they were 1% high and 2% for 50 bond lengths, and 1% high and 13% for 53 coordination numbers. No formation energy or thermal conductivity was compared.", "properties": {"density": {"bar": "met", "least_change_taken_as_resolved": "12%"}, "Young's modulus": {"bar": "missed, with an error in a change of 21% (23% among films), against a bar of 11% and 64% for predicting no change", "least_change_taken_as_resolved": "26%"}, "refractive index": {"bar": "missed, with an error in a change of 4.1% among films, against a bar of 3.5% and 19% for predicting no change", "least_change_taken_as_resolved": "7%"}, "dielectric constant κ": {"bar": "missed, with an error in a change of 37% (45% among films), against a bar of 15% and 90% for predicting no change", "least_change_taken_as_resolved": "57%"}, "Tauc gap": {"bar": "missed, with an error in a change of 23%, against a bar of 9% and 39% for predicting no change", "least_change_taken_as_resolved": "26%"}, "mean bond length": {"bar": "missed, with an error in a change of 2.7% among films, against a bar of 2% and 22% for predicting no change", "least_change_taken_as_resolved": "4%"}, "mean coordination number": {"bar": "missed, with an error in a change of 13% (15% among films), against a bar of 10% and 69% for predicting no change", "least_change_taken_as_resolved": "17%"}}}, "atoms_in_the_cell": {"B": 16, "O": 66, "Si": 21}, "density_g_per_cm3": 1.995, "youngs_modulus_gpa": 44.132, "mean_coordination": 3.541, "mean_bond_length_angstrom": 1.528, "formation_energy_ev_per_atom": -2.79, "static_dielectric_constant": 3.489, "refractive_index": 1.444, "tauc_gap_ev": 8.233, "bulk_modulus_gpa": 25.951, "shear_modulus_gpa": 18.138, "electronic_dielectric_constant": 2.066, "hse06_gap_between_levels_at_gamma_ev": 7.526, "failures": [], "structure_from_the_learned_potential": {"cubic_cell_side_angstrom": 11.46, "positions_angstrom": {"B": [[3.588, 2.467, 9.086], [8.237, 3.686, 5.142], [9.797, 6.17, 8.569], [1.691, 6.208, 9.021], [4.292, 5.583, 0.739], [6.002, 9.089, 2.277], [4.218, 6.73, 5.654], [5.932, 1.846, 9.879], [4.611, 1.233, 0.473], [2.105, 6.465, 6.715], [8.001, 1.212, 8.651], [1.303, 1.863, 8.483], [0.418, 11.076, 0.122], [8.223, 8.679, 10.236], [10.024, 6.044, 2.193], [10.566, 4.512, 6.869]], "O": [[5.72, 1.377, 11.153], [7.71, 7.233, 4.829], [8.705, 6.236, 2.536], [6.239, 1.321, 3.616], [6.278, 9.367, 7.319], [0.948, 0.83, 0.39], [1.721, 7.758, 6.542], [7.051, 11.353, 5.699], [4.827, 7.575, 8.659], [4.673, 0.554, 1.648], [3.382, 1.683, 0.082], [0.452, 1.091, 7.76], [4.048, 6.784, 0.294], [10.854, 5.307, 5.781], [0.687, 3.588, 4.272], [4.52, 4.448, 1.12], [4.977, 9.018, 1.379], [9.637, 6.14, 9.923], [10.147, 0.823, 5.893], [0.462, 8.448, 3.169], [10.71, 8.352, 5.597], [5.377, 6.108, 5.319], [2.657, 1.615, 8.517], [4.17, 11.371, 4.178], [4.112, 8.111, 5.695], [1.87, 1.154, 4.721], [9.684, 7.311, 7.819], [10.857, 10.529, 4.162], [2.047, 10.589, 2.964], [6.93, 6.779, 7.325], [8.613, 8.025, 11.385], [2.023, 2.22, 2.388], [3.708, 9.102, 10.569], [9.279, 1.578, 8.302], [9.287, 8.63, 3.338], [7.469, 0.026, 8.236], [6.208, 10.25, 2.943], [0.333, 10.087, 1.063], [7.673, 4.79, 5.725], [7.239, 1.994, 9.461], [7.67, 2.48, 5.436], [11.054, 9.466, 8.09], [8.786, 9.621, 6.754], [8.699, 0.602, 3.774], [11.388, 10.855, 10.323], [1.25, 5.436, 10.052], [9.355, 3.737, 4.338], [3.202, 9.434, 7.906], [11.106, 1.465, 3.361], [10.069, 4.962, 8.033], [9.041, 9.662, 9.733], [6.791, 8.003, 2.475], [10.503, 6.423, 0.971], [3.19, 3.682, 9.6], [4.911, 2.143, 9.028], [7.117, 8.257, 9.578], [3.156, 5.931, 6.022], [10.897, 5.478, 3.067], [1.556, 5.732, 7.742], [10.707, 3.17, 6.713], [1.443, 3.406, 0.177], [2.284, 7.386, 9.311], [0.752, 2.928, 9.154], [11.088, 8.212, 10.499], [2.4, 8.498, 1.386], [2.321, 10.157, 5.557]], "Si": [[10.805, 4.505, 4.356], [1.307, 9.404, 2.161], [10.069, 8.68, 7.044], [3.77, 8.377, 0.563], [6.32, 8.005, 8.195], [6.924, 6.213, 5.8], [7.436, 1.076, 4.66], [5.303, 0.145, 3.056], [3.51, 8.406, 9.117], [1.961, 2.011, 0.801], [1.648, 3.878, 10.115], [8.1, 7.538, 3.294], [7.426, 10.467, 6.991], [2.855, 8.92, 6.4], [10.676, 8.946, 4.098], [1.079, 2.138, 3.691], [10.207, 0.519, 4.305], [9.984, 7.177, 11.112], [10.682, 9.559, 9.672], [2.589, 11.202, 4.359], [10.481, 1.656, 7.23]]}}, "structure_relaxed_by_dft": {"cubic_cell_side_angstrom": 11.482, "positions_angstrom": {"B": [[3.572, 2.445, 9.11], [8.258, 3.711, 5.147], [9.837, 6.196, 8.581], [1.681, 6.175, 9.019], [4.226, 5.549, 0.772], [6.003, 9.109, 2.282], [4.207, 6.73, 5.689], [5.933, 1.834, 9.897], [4.622, 1.224, 0.48], [2.066, 6.465, 6.71], [8.019, 1.227, 8.648], [1.287, 1.824, 8.514], [0.43, 11.109, 0.131], [8.278, 8.724, 10.243], [10.065, 6.074, 2.19], [10.625, 4.54, 6.876]], "O": [[5.732, 1.368, 11.179], [7.679, 7.252, 4.806], [8.751, 6.283, 2.541], [6.24, 1.323, 3.629], [6.311, 9.396, 7.309], [0.957, 0.835, 0.42], [1.697, 7.77, 6.553], [7.104, 11.378, 5.686], [4.877, 7.609, 8.68], [4.686, 0.55, 1.658], [3.389, 1.668, 0.091], [0.431, 1.077, 7.764], [4.04, 6.772, 0.367], [10.91, 5.333, 5.779], [0.699, 3.593, 4.277], [4.397, 4.394, 1.12], [4.948, 9.03, 1.418], [9.688, 6.167, 9.937], [10.148, 0.879, 5.88], [0.434, 8.48, 3.177], [10.729, 8.365, 5.601], [5.374, 6.112, 5.367], [2.643, 1.58, 8.547], [4.166, 11.394, 4.188], [4.103, 8.113, 5.745], [1.866, 1.148, 4.742], [9.716, 7.341, 7.839], [10.861, 10.567, 4.195], [2.034, 10.604, 2.99], [6.975, 6.818, 7.326], [8.665, 8.055, 11.389], [2.051, 2.216, 2.408], [3.705, 9.065, 10.607], [9.284, 1.626, 8.287], [9.283, 8.68, 3.363], [7.516, 0.028, 8.229], [6.205, 10.269, 2.959], [0.322, 10.119, 1.074], [7.695, 4.817, 5.726], [7.235, 1.983, 9.466], [7.69, 2.498, 5.424], [11.106, 9.487, 8.094], [8.827, 9.646, 6.765], [8.719, 0.639, 3.751], [11.464, 10.88, 10.337], [1.217, 5.412, 10.051], [9.391, 3.764, 4.361], [3.182, 9.425, 7.951], [11.146, 1.47, 3.358], [10.102, 4.989, 8.031], [9.106, 9.711, 9.756], [6.82, 8.038, 2.442], [10.548, 6.465, 0.972], [3.16, 3.665, 9.612], [4.898, 2.131, 9.062], [7.179, 8.311, 9.569], [3.128, 5.934, 6.025], [10.929, 5.488, 3.064], [1.497, 5.731, 7.732], [10.778, 3.197, 6.727], [1.449, 3.408, 0.198], [2.349, 7.314, 9.307], [0.73, 2.871, 9.218], [11.144, 8.237, 10.502], [2.381, 8.519, 1.4], [2.328, 10.168, 5.579]], "Si": [[10.845, 4.522, 4.358], [1.289, 9.43, 2.173], [10.109, 8.702, 7.055], [3.758, 8.371, 0.592], [6.364, 8.041, 8.201], [6.933, 6.233, 5.809], [7.455, 1.092, 4.654], [5.304, 0.144, 3.071], [3.532, 8.384, 9.144], [1.976, 2.012, 0.818], [1.622, 3.858, 10.148], [8.112, 7.571, 3.286], [7.464, 10.494, 6.986], [2.841, 8.929, 6.435], [10.679, 8.984, 4.113], [1.096, 2.14, 3.703], [10.223, 0.543, 4.301], [10.038, 7.203, 11.126], [10.744, 9.593, 9.679], [2.586, 11.217, 4.383], [10.5, 1.687, 7.231]]}}, "run_times": ["melt and quench on the learned potential PET-MAD-S 1.6, 4 runs (103 atoms): 3,128 to 8,775 s each on 4 vCPUs (AMD EPYC, Intel Xeon).", "r²SCAN+rVV10 relaxation in VASP, 6 runs (103 atoms): 243 to 1,478 s each on 16 vCPUs (AMD EPYC, Intel Xeon).", "r²SCAN response to a field in VASP, 4 runs (103 atoms): 1,068 to 1,811 s each on 16 vCPUs (AMD EPYC).", "r²SCAN response to a field in VASP (again, by damped steps, as the Born charges had missed their sum rule), 4 runs (103 atoms): 1,287 to 3,135 s each on 16 vCPUs (AMD EPYC, Intel Xeon).", "r²SCAN+rVV10 force constants in VASP, 4 runs (103 atoms): 447 to 505 s each on 16 vCPUs (AMD EPYC, Intel Xeon).", "r²SCAN+rVV10 elastic constants in VASP, 6 runs (103 atoms): 625 to 2,068 s each on 16 vCPUs (AMD EPYC).", "HSE06 levels in VASP, 4 runs (103 atoms): 98 to 170 s each on 16 vCPUs (AMD EPYC, Intel Xeon).", "r²SCAN optical spectrum in VASP, 4 runs (103 atoms): 401 to 750 s each on 16 vCPUs (AMD EPYC, Intel Xeon).", "melt and quench on the learned potential PET-MAD-S 1.6 (with VASP's single points, to correct its pressure), 2 runs (103 atoms): 4,504 to 7,052 s each on 4 vCPUs (AMD EPYC)."]}